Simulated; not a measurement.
{"formula": "C14H16CuN6S2", "space_group": "Cmc2_1", "property": "electric field gradients and quadrupole couplings", "method": {"name": "r²SCAN+rVV10", "program": "dft", "known_error": "In our tests on 74 crystals, none a known magnet or with a U, 83 quadrupole couplings lay typically 10% from the measured ones, but small ones can be far off, and in four salts with nearly degenerate d orbitals Fe's Mössbauer splittings were mostly 1.6 to 3 times too large."}, "notes": ["The gradients are for atoms at rest. Vzz is the tensor's principal value of largest size. A coupling is the size of eQVzz/h, for the isotope's tabulated quadrupole moment Q (Stone, IAEA, INDC(NDS)-0833, 2021). A site's number counts its element's sites in the structure's order.", "The gradients are those of the magnetic state, whose order, uneven filling of the orbitals or slight distortion can give a site a gradient or an asymmetry that the structure's symmetry forbids. Where it makes a site's atoms differ, the largest is given. An NQR line leaves out the hyperfine field of that order, which would split it.", "Our tests had no ²H, and no ¹⁴N in a molecule. Where water or a CH₃, NH₃ or NH₄ group turns, a measured coupling is an average, and can be far smaller.", "The remaining notes are on the crystal's structure and ground state.", "Without a U, the gap in r²SCAN+rVV10 of a compound with moments on an open d shell can be several times too narrow.", "r²SCAN+rVV10 can choose the wrong magnetic order, or give one to a crystal that really has none."], "caution": "Some of these results are doubtful; see the notes after them.", "structure": {"cell": {"a": 17.821, "b": 14.154, "c": 6.515}, "sites": [["Cu", "4a", 0, 0.1286, 0.0018], ["C", "4a", 0, 0.0816, 0.4944], ["C", "4a", 0, 0.3297, 0.8147], ["C", "8b", 0.12, 0.3597, 0.2045], ["C", "8b", 0.1449, 0.1603, 0.8036], ["C", "8b", 0.157, 0.0864, 0.1169], ["C", "8b", 0.2211, 0.1578, 0.7696], ["C", "8b", 0.2337, 0.083, 0.0989], ["C", "8b", 0.2314, 0.3826, 0.419], ["N", "4a", 0, -0.006, 0.0701], ["N", "4a", 0, 0.258, 0.9049], ["N", "8b", 0.1121, 0.1244, 0.9722], ["N", "8b", 0.1571, 0.3905, 0.3899], ["H", "8b", 0.0605, 0.3737, 0.2212], ["H", "8b", 0.1078, 0.1917, 0.6909], ["H", "8b", 0.1275, 0.2842, 0.1771], ["H", "8b", 0.1238, 0.413, 0.5064], ["H", "8b", 0.1289, 0.0577, 0.2508], ["H", "8b", 0.1404, 0.3988, 0.0702], ["H", "8b", 0.2329, 0.4482, 0.7204], ["H", "8b", 0.2432, 0.1868, 0.6283], ["S", "4a", 0, 0.186, 0.3944], ["S", "4a", 0, 0.4294, 0.6918]], "relaxed_in": "r²SCAN+rVV10", "starting_structure": "a measured one from the Crystallography Open Database"}, "values": {"sites": {"Cu": {"Vzz_1e21_V_per_m2": -9.01, "asymmetry": 0.15, "Vzz_axis": "at 88° to its shortest bond (to N)", "isotope": "63Cu", "quadrupole_coupling_size_MHz": 47.9, "highest_NQR_line_MHz": 24.1}, "C1": {"Vzz_1e21_V_per_m2": -3.36, "asymmetry": 0.15}, "C2": {"Vzz_1e21_V_per_m2": -3.2, "asymmetry": 0.04}, "C3": {"Vzz_1e21_V_per_m2": 3.04, "asymmetry": 0.15}, "C4": {"Vzz_1e21_V_per_m2": 3.21, "asymmetry": 0.86}, "C5": {"Vzz_1e21_V_per_m2": 2.94, "asymmetry": 0.88}, "C6": {"Vzz_1e21_V_per_m2": 1.58, "asymmetry": 0.42}, "C7": {"Vzz_1e21_V_per_m2": 1.56, "asymmetry": 0.45}, "C8": {"Vzz_1e21_V_per_m2": 3.16, "asymmetry": 0.84}, "N1": {"Vzz_1e21_V_per_m2": -2.88, "asymmetry": 0.35, "isotope": "14N", "quadrupole_coupling_size_MHz": 1.42, "highest_NQR_line_MHz": 1.19}, "N2": {"Vzz_1e21_V_per_m2": -1.94, "asymmetry": 0.19, "isotope": "14N", "quadrupole_coupling_size_MHz": 0.96, "highest_NQR_line_MHz": 0.766}, "N3": {"Vzz_1e21_V_per_m2": -4.19, "asymmetry": 0.59, "isotope": "14N", "quadrupole_coupling_size_MHz": 2.07, "highest_NQR_line_MHz": 1.86}, "N4": {"Vzz_1e21_V_per_m2": -8.73, "asymmetry": 0.2, "isotope": "14N", "quadrupole_coupling_size_MHz": 4.31, "highest_NQR_line_MHz": 3.45}, "H1": {"Vzz_1e21_V_per_m2": 2.86, "asymmetry": 0.07, "isotope": "2H", "quadrupole_coupling_size_MHz": 0.197, "highest_NQR_line_MHz": 0.151}, "H2": {"Vzz_1e21_V_per_m2": 2.73, "asymmetry": 0.08, "isotope": "2H", "quadrupole_coupling_size_MHz": 0.189, "highest_NQR_line_MHz": 0.145}, "H3": {"Vzz_1e21_V_per_m2": 2.72, "asymmetry": 0.06, "isotope": "2H", "quadrupole_coupling_size_MHz": 0.188, "highest_NQR_line_MHz": 0.144}, "H4": {"Vzz_1e21_V_per_m2": 3.42, "asymmetry": 0.2, "isotope": "2H", "quadrupole_coupling_size_MHz": 0.236, "highest_NQR_line_MHz": 0.189}, "H5": {"Vzz_1e21_V_per_m2": 2.8, "asymmetry": 0.08, "isotope": "2H", "quadrupole_coupling_size_MHz": 0.194, "highest_NQR_line_MHz": 0.149}, "H6": {"Vzz_1e21_V_per_m2": 2.71, "asymmetry": 0.07, "isotope": "2H", "quadrupole_coupling_size_MHz": 0.187, "highest_NQR_line_MHz": 0.143}, "H7": {"Vzz_1e21_V_per_m2": 2.88, "asymmetry": 0.09, "isotope": "2H", "quadrupole_coupling_size_MHz": 0.199, "highest_NQR_line_MHz": 0.154}, "H8": {"Vzz_1e21_V_per_m2": 2.91, "asymmetry": 0.09, "isotope": "2H", "quadrupole_coupling_size_MHz": 0.201, "highest_NQR_line_MHz": 0.155}, "S1": {"Vzz_1e21_V_per_m2": 20.3, "asymmetry": 0.21, "isotope": "33S", "quadrupole_coupling_size_MHz": 34.0, "highest_NQR_line_MHz": 17.1}, "S2": {"Vzz_1e21_V_per_m2": 21.0, "asymmetry": 0.04, "isotope": "33S", "quadrupole_coupling_size_MHz": 35.3, "highest_NQR_line_MHz": 17.6}}}, "ground_state": {"method": "r²SCAN+rVV10", "program": "dft", "energy_above_hull_meV_per_atom": 197, "magnetic_order": "ferromagnetic", "kind_of_order_is_decided_in_this_method": false}, "notes_on_the_results": {"notes": ["Among the atoms of Cu, Vzz lies along 2 different directions.", "By Löwdin's projections, Cu's d orbitals hold 9.30 electrons, and dxy + dx²−y² − (dxz + dyz)/2 − dz² is −0.57, with z along the axis of Vzz. These counts move charge from anions to cations, so they compare only between sites with like neighbours, and to about 0.03 electron. A positive imbalance makes Vzz more positive, but uneven p orbitals, which aren't counted, often outweigh it.", "Where the asymmetry is near 1, Vzz's sign and axis say little.", "The remaining notes are on the crystal's structure and ground state.", "The magnetic order is undecided, since the lowest states are too close to rank with confidence."]}, "run_times": {"this_property": ["r²SCAN+rVV10 single point with electric field gradients (78 atoms, 64 k-points, spin-polarised): 2.4 min on 16 vCPUs (AMD EPYC).", "r²SCAN+rVV10 single point (78 atoms, 64 k-points, spin-polarised): 3.0 min on 16 vCPUs (AMD EPYC).", "Together these used 86 vCPU-minutes."]}}